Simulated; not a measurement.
{"formula": "V2MoRh", "space_group": "P4/mmm", "property": "magnetic ground state among collinear orders", "method": {"name": "r²SCAN", "program": "dft", "known_error": "On metals of V to Ni other than oxides and halides in our tests, it told rightly whether a magnet has a net moment or is an antiferromagnet in 82 of 96, made strong magnets' net moments 14% too large on average, and gave moments to 13 of 22 that have no magnetic order. Its competing phases and elements may have used any of our builds. Put on one zero, their energies agreed within 0.13 meV per atom in nine of ten, but about one magnetic run in fifty ended in another state."}, "notes": ["The moments are spins alone, and a site's is that within a sphere whose radius is about 0.4 of its atom's shortest bond.", "The polarisation is averaged over about 0.1 eV.", "Moments that are too large can reverse the polarisation's sign, as they do in iron.", "In our tests r²SCAN made most magnetic metals' net moments too large, a few by over half. A weak moment can be several times too large, and even a large one may not be real."], "caution": "Some of these results are doubtful; see the notes after them.", "structure": {"cell": {"a": 4.287, "c": 3.03}, "sites": [["V", "2e", 0, 0.5, 0.5], ["Mo", "1a", 0, 0, 0], ["Rh", "1c", 0.5, 0.5, 0]], "relaxed_in": "r²SCAN", "starting_structure": "a calculated one from the Alexandria database"}, "values": {"magnetic_order": "ferrimagnetic", "kind_of_order_is_decided_in_this_method": true, "net_moment_μB_per_formula_unit": 0.99, "magnetisation_T": 0.21, "site_moments_μB": {"V": 0.55, "Mo": -0.33, "Rh": 0.21}, "spin_polarisation_at_fermi_level_percent": 66, "list_of_orders": [{"order": "the ground state's order (spins opposed in all of the Mo–V pairs at 2.63 Å)", "energy_meV_per_magnetic_atom": 0}, {"order": "no moments", "energy_meV_per_magnetic_atom": 9.6}]}, "ground_state": {"method": "r²SCAN", "program": "dft", "energy_above_hull_meV_per_atom": 47}, "notes_on_the_results": {"notes": ["By their coarse meshes of k-points, the list's energies can be several meV off.", "Spins are opposed in all of the Mo–V pairs at 2.63 Å and in none of the Mo–Mo pairs at 3.03 Å. DFT often gives a metal weak moments that the real one lacks, so this one's may not be real.", "This is the lowest state found from 13 collinear starts. The list's distances and energies, per V or Mo atom, are from rougher runs with fewer k-points, on the structure relaxed from parallel spins. Some spins of a parallel start turned over by themselves, so there is no relaxed parallel state to compare with."]}}